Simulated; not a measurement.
{"formula": "HgGa2Se4", "space_group": "I-4", "property": "the gap and the moments in a hybrid functional", "method": {"name": "a hybrid functional, starting from the crystal as relaxed in r²SCAN+rVV10", "program": "dft", "settings": {"hybrid": "r2SCANh"}, "run_in": "r²SCANh", "as_run": ["The DFT code calculated the crystal as relaxed in r²SCAN+rVV10, with no atom moved, in r²SCANh, which has 10% exact exchange at every range, with the rest of exchange and correlation from r²SCAN."], "in_general": "Bands and any moments are made self-consistent in the hybrid from the ground state's magnetic order, with atoms held and without spin–orbit coupling. The less a crystal screens, the more exact exchange it needs. In our tests against 125 nonmagnetic solids' measured gaps, HSE06 was mostly nearer where PBE0 gave under 5 eV, which averaged 0.5 too wide. PBE0 was nearer above. Beyond 6.5 eV both fell short. The DFT code gives the levels and the moments, and our own scripts find the band edges among them."}, "notes": ["The DFT code calculated the crystal as relaxed in r²SCAN+rVV10, with no atom moved, in r²SCANh, which has 10% exact exchange at every range, with the rest of exchange and correlation from r²SCAN."], "structure": {"cell": {"a": 5.756, "c": 10.782}, "sites": [["Hg", "2a", 0, 0, 0], ["Ga", "2b", 0, 0, 0.5], ["Ga", "2c", 0, 0.5, 0.25], ["Se", "8g", 0.2227, 0.24, 0.64]], "relaxed_in": "r²SCAN+rVV10", "starting_structure": "a calculated one from the Materials Project"}, "values": {"band_gap_by_r²SCANh_in_eV": 1.95}, "notes_on_the_results": {"notes": ["Band gap (r²SCANh): 1.95 eV, direct, at Γ. r²SCAN+rVV10's own gap is 1.41 eV, and direct."]}, "run_times": {"this_calculation": ["r²SCANh single point with band energies (7 atoms, 5×5×5 k-mesh, bands at 2 k-points): 31 s on 16 vCPUs (AMD EPYC)."]}}